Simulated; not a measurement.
{"formula": "ZrTi2Ge", "space_group": "Cmcm", "property": "magnetic moments under pressure", "method": {"name": "r²SCAN, from cells of slightly less and more volume with the shape and atoms relaxed, at 0 K", "program": "dft", "known_error": "In our tests of r²SCAN on three strongly magnetic metals, the net moment's fall with pressure was within 12% of the measured one in two of them, but three times too small in YFe₂, and in 29 crystals whose d ln m/d ln V was 1 or more, another meta-GGA found no magnetic order in half, and typically differed by a factor of two in the rest."}, "caution": "The crystal's structure or ground state is in some doubt; see the notes after the results.", "structure": {"cell": {"a": 3.853, "b": 19.504, "c": 3.843}, "sites": [["Zr", "4c", 0, 0.1962, 0.25], ["Ti", "4c", 0, 0.5566, 0.25], ["Ti", "4c", 0, 0.9419, 0.25], ["Ge", "4c", 0, 0.341, 0.25]], "relaxed_in": "r²SCAN", "starting_structure": "a calculated one from the Alexandria database"}, "values": {"log_moment_slope_with_log_volume": 1.7, "hydrostatic_bulk_modulus_GPa": 126}, "ground_state": {"method": "r²SCAN", "program": "dft", "energy_above_hull_meV_per_atom": 4, "magnetic_order": "antiferromagnetic"}, "notes_on_the_results": {"notes": ["With 2% less and more volume (steps of 0.02 in ln V), and the shape and atoms relaxed, in the same magnetic order, the pressure changes by +2.61 and −2.41 GPa, which is a bulk modulus of 126 GPa. Each 1% of volume changes a by 0.34%, b by 0.30% and c by 0.36%.", "The integral of the spin density's size, which is 0.36 μB per atom, changes by −3.32% when squeezed and by +3.49% when stretched, so d ln m/d ln V is 1.70.", "The remaining notes are on the crystal's structure and ground state.", "Only some starts reach its moments, and DFT often gives such a metal moments that the real one lacks, so this one's may not be real."]}, "run_times": {"this_property": ["r²SCAN relaxation in a fixed cell, 6 runs (16 atoms, 324 k-points, spin-polarised): from 27 s (1 step) to 74 s (5 steps) on 16 vCPUs, summing to 5.3 min."]}}